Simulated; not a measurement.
{"formula": "CaCuO2", "space_group": "P2_1/m", "property": "orbital make-up of the electronic states", "method": {"name": "r²SCAN+U (U = 3 eV on Cu), with Löwdin's projections of the states", "program": "our DFT code", "known_error": "In our tests on eleven compounds of Cr to Ni, VASP's U, which acts on other orbitals than our DFT code's, gave the d states 1 to 9 points more of the valence edge, in one made the lowest empty state another band's, and moved the d states' centre up by up to 0.4 eV and the anion's p down by up to 0.6 in the five where those were compared, while another choice of orbitals often changes a share by 10 to 60% of itself."}, "notes": ["Our DFT code projects the states on free atoms' orbitals, made orthogonal by Löwdin's method, and our own script averages over energy, so counts and shares are approximate.", "A shell's centre is the mean energy of the middle 80% of its filled states, over all its element's atoms, and its marks are the means around their 10% and 90% points. Its count includes its share of the bonds, so a formally empty shell has one too.", "What a shell has below the lowest energy that is counted, as in the 2s bands of N, O and F, is left out, so its count can be short.", "Energies are from the valence-band top, and states are counted down to −12 eV. A shell may have gaps between its marks, so its centre is a mean and needn't be a level. Weight in a distant band can pull a mark far out, and the centre too.", "The U lowers the filled states of the shell that it acts on and raises the empty ones, so these figures depend on its size.", "The shares of the highest filled and the lowest empty state are means over any states that are degenerate with them. Those within 0.3 eV can differ, since a flatter band nearby can outweigh that state.", "The rest of the states lies in shells that aren't named, such as most elements' outer s, or in no orbital, as between the atoms. Most metals' empty p shells aren't projected on, so their neighbours' counts and shares take in part of that weight.", "The empty d shell of Ca is projected on for the shares, and not for the counts.", "The d shell of Ca is wide enough to take in part of the neighbours' states, so its weight in the filled states can be too high.", "The remaining notes are on the crystal's structure and ground state.", "In our tests on ten oxides and oxychlorides of divalent Cu, the gap in r²SCAN with a U missed measured ones by 0.4 eV on average, and was from 1.0 too narrow to 0.4 too wide.", "r²SCAN+U can choose the wrong magnetic order, or give one to a crystal that really has none."], "caution": "The crystal's structure or ground state is in some doubt; see the notes after the results.", "structure": {"cell": {"a": 3.441, "b": 4.442, "c": 6.608, "beta": 103.06}, "sites": [["Ca", "2e", 0.2444, 0.25, 0.3591], ["Cu", "2e", 0.2781, 0.25, 0.869], ["O", "2e", 0.6642, 0.25, 0.1185], ["O", "2e", 0.8592, 0.25, 0.6265]], "relaxed_in": "r²SCAN+U (U = 3 eV on Cu)", "starting_structure": "a calculated one from the Open Quantum Materials Database"}, "values": {"filled_shells": {"Cu 3d": {"electrons_per_atom": 9.2, "centre_eV": -3.37, "lower_mark_eV": -5.0, "upper_mark_eV": -1.4}, "O 2p": {"electrons_per_atom": 5.3, "centre_eV": -1.96, "lower_mark_eV": -4.4, "upper_mark_eV": -0.4}}, "shares_within_0.3_eV_of_the_valence_band_top_percent": {"O 2p": 79, "Cu 3d": 16, "Ca 3d": 2, "the rest": 4}, "shares_within_0.3_eV_of_the_conduction_band_bottom_percent": {"Cu 3d": 57, "O 2p": 33, "Ca 3d": 2, "the rest": 8}, "shares_of_the_highest_filled_state_percent": {"O 2p": 77, "Cu 3d": 18, "Ca 3d": 2, "the rest": 3}, "shares_of_the_lowest_empty_state_percent": {"Cu 3d": 56, "O 2p": 30, "Ca 3d": 3, "the rest": 11}}, "ground_state": {"method": "r²SCAN+U", "program": "our DFT code", "energy_above_hull_meV_per_atom": 83, "magnetic_order": "antiferromagnetic"}, "notes_on_the_results": {"notes": ["The remaining notes are on the crystal's structure and ground state.", "Another structure of this formula, one from the Materials Project in space group P4/mmm, lies 71 meV per atom below the crystal.", "In its magnetic order, a distortion strains the crystal by up to 0.2% and shifts atoms by up to 0.03 Å, which is averaged out in the structure that is given.", "The electrons with a U may settle in several states, and this is the lowest that a search found in this cell."]}, "run_times": {"this_property": ["Our DFT code, r²SCAN+U single point with density of states, 2 runs (16 atoms, 128 k-points, 1,088-point k-mesh for the density of states, spin-polarised): 66 to 70 s each on 16 vCPUs (AMD EPYC).", "Of these, the runs added for the analysis of the shells (methods run: r²SCAN+U) used 19 vCPU-minutes.", "Of these, the runs added for the analysis of the band edges (methods run: r²SCAN+U) used 18 vCPU-minutes.", "A calculation may also rest on runs that weren't added for it."]}}